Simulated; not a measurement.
{"formula": "RbCu2I3", "space_group": "Cmcm", "property": "Bader charges", "method": {"name": "r²SCAN+rVV10, with Bader's analysis of the density", "program": "our DFT code", "known_error": "In our tests on over 100 crystals, our DFT code's and VASP's mean charges of an element differed by 0.01 e in the median, and by about 0.3 e at most, in perchlorates, where our DFT code's match a calculation with all the electrons."}, "notes": ["Sites are numbered by element in the order of the structure's list, and are given only where an element's atoms differ by 0.05 e or more.", "A Bader charge is not an oxidation state: in a salt it's usually smaller, and in an alloy it also counts how the atoms share the space.", "Our own script averages the atoms' charges, and gives any maximum of the density on a bond between two like atoms of a non-metal or metalloid to those atoms.", "The values leave out spin–orbit coupling.", "The remaining notes are on the crystal's structure and ground state.", "A real form can lie above another if it is made at high pressure or temperature. DFT can also misrank two forms, as r²SCAN puts rutile above anatase, and hcp Co above bcc.", "r²SCAN binds monovalent Cu in halides too weakly against divalent Cu and the metal, by 0.3 to 0.5 eV for each Cu atom in our tests against measurement. So it makes the real CuCl, CuBr and CuI unstable, and halides with less Cu too stable.", "r²SCAN+rVV10 puts Cu's and Ag's filled d levels too high, so such a compound's gap is typically 1 to 2 eV too narrow, and can close.", "With spin–orbit coupling a gap in r²SCAN+rVV10 is usually too narrow, so it needn't be nearer the real one than the gap without."], "caution": "The crystal's structure or ground state is in some doubt; see the notes after the results.", "values": {"mean_charges_e": {"Rb": 0.84, "Cu": 0.35, "I": -0.51}, "charges_of_unlike_sites_e": {"I1": -0.45, "I2": -0.55}, "mean_basin_volumes_Å3": {"Rb": 29.6, "Cu": 15.0, "I": 45.1}}, "structure": {"cell": {"a": 11.054, "b": 13.493, "c": 5.314}, "sites": [["Rb", "4c", 0, 0.1927, 0.25], ["Cu", "8e", 0.3377, 0, 0], ["I", "4c", 0, 0.612, 0.25], ["I", "8g", 0.2117, 0.8716, 0.25]], "relaxed_in": "r²SCAN+rVV10", "starting_structure": "a calculated one from the Materials Project"}, "ground_state": {"method": "r²SCAN+rVV10", "program": "our DFT code", "energy_above_hull_meV_per_atom": 11, "magnetic_order": "none"}, "notes_on_the_results": {"notes": ["The remaining notes are on the crystal's structure and ground state.", "Another structure of this formula, one from the Materials Project in space group Pnma, lies 6 meV per atom below the crystal."]}, "run_times": {"this_property": ["Our DFT code, r²SCAN+rVV10 single point with Bader charges (12 atoms, 120 k-points): 43 s on 4 vCPUs (AMD EPYC)."]}}